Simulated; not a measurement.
{"formula": "Ba2YCu4O8", "space_group": "Cmmm", "property": "the elastic constants, and the bulk, shear and Young's moduli", "method": {"name": "small strains, starting from the crystal as relaxed in revPBE+D3", "program": "our DFT code", "run_in": "revPBE+D3", "as_run": ["Our DFT code strained the relaxed crystal, in revPBE+D3."], "by_quantity": ["bulk modulus: revPBE+D3, Hill's mean"], "in_general": "The cell is strained slightly along each independent direction, its atoms are relaxed, and the elastic constants are read from the stresses, in the ground state's own method and magnetic order. The moduli are Hill's means for a dense polycrystal at 0 K. They say how a perfect crystal gives at first, and nothing of when it yields or breaks. Our DFT code, VASP or ABINIT gives the forces and stresses, and our own scripts fit the constants to them. Outside our DFT code they also relax the atoms, and they correct VASP's stress for its cutoff."}, "notes": ["Our DFT code strained the relaxed crystal, in revPBE+D3."], "caution": "Some of these results are doubtful; see the notes after them.", "values": {"bulk_modulus_in_GPa": 110, "shear_modulus_in_GPa": 40, "Young's_modulus_in_GPa": 108}, "structure": {"cell": {"a": 3.89, "b": 27.102, "c": 3.834}, "sites": [["Ba", "4i", 0, 0.1356, 0], ["Y", "2a", 0, 0, 0], ["Cu", "4j", 0, 0.2874, 0.5], ["Cu", "4j", 0, 0.439, 0.5], ["O", "4i", 0, 0.4479, 0], ["O", "4j", 0, 0.0524, 0.5], ["O", "4j", 0, 0.2176, 0.5], ["O", "4j", 0, 0.3554, 0.5]], "relaxed_in": "revPBE+D3", "starting_structure": "a measured one from the Crystallography Open Database"}, "notes_on_the_results": {"notes": ["Elastic constants in GPa (atoms relaxed under strains of about 2%, x along a and y in the plane of a and b): C₁₁ = 252, C₁₂ = 73.0, C₁₃ = 103, C₂₂ = 145, C₂₃ = 51.8, C₃₃ = 182, C₄₄ = 10.5, C₅₅ = 72.4, C₆₆ = 52.1.", "A polycrystal, by Hill's mean: bulk modulus 110 GPa, shear modulus 40.4 GPa, Young's modulus 108 GPa, Poisson's ratio 0.34. The crystal is so anisotropic that the mean is only a rough guide, since Reuss's and Voigt's bounds put the shear modulus between 30.4 and 50.4 GPa.", "A strain moves atoms by up to 0.13 Å, so a constant may depend on the strain's size."]}, "run_times": {"this_calculation": ["Our DFT code, revPBE+D3 relaxation in a fixed cell for the elastic constants, 15 runs (15 atoms, 15×15×15 k-mesh): from 2.8 min (6 steps) to 16 min (7 steps) on 16 vCPUs, summing to 1.8 h.", "Our DFT code, revPBE+D3 single point for the elastic constants (15 atoms, 15×15×15 k-mesh): 30 s on 16 vCPUs (AMD EPYC).", "Together these used 29 vCPU-hours."]}}